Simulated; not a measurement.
{"formula": "MgAu2(SO4)4", "space_group": "Fdd2", "property": "spin–orbit splittings at the band edges", "method": {"name": "r²SCAN with spin–orbit coupling", "program": "dft", "known_error": "In our tests on 11 semiconductors with no atom heavier than tellurium, r²SCAN's split-off energies were typically 5% under the measured ones (in Carrier and Wei, arXiv:cond-mat/0403409), while its gaps are usually too narrow, and its spin splittings have had only one test against measurement (Sakano et al., arXiv:1205.3005)."}, "notes": ["The bands, and so the gap, were made self-consistent with spin–orbit coupling, with no atom moved.", "Coordinates of k are in the reciprocal axes of the conventional cell.", "The remaining notes are on the crystal's structure and ground state.", "In our tests on compounds of Rh, Ir, Pd, Pt or Au with oxygen or a halogen, the gap in r²SCAN was typically 30 to 50% narrower than HSE06's, which may itself be too wide."], "values": {"r²SCAN_gap_without_the_coupling_eV": 2.29, "r²SCAN_gap_with_the_coupling_eV": 2.34, "valence_top_at": "Γ", "conduction_bottom_at": "near k = (0, 0.11, 0.56)", "valence_spin_splitting_meV": 0, "valence_spin_splitting_coefficient_α_eV_Å": "under 0.05", "conduction_spin_splitting_meV": 0}, "structure": {"cell": {"a": 14.515, "b": 16.761, "c": 10.364}, "sites": [["Mg", "8a", 0, 0, 0.0002], ["Au", "16b", 0.0946, 0.1222, 0.5499], ["S", "16b", 0.0565, 0.1272, 0.2594], ["S", "16b", 0.1122, 0.3798, 0.0949], ["O", "16b", 0.0283, 0.3257, 0.0711], ["O", "16b", 0.0298, 0.3228, 0.7782], ["O", "16b", 0.0492, 0.074, 0.1505], ["O", "16b", 0.0626, 0.0756, 0.8713], ["O", "16b", 0.0665, 0.0732, 0.3767], ["O", "16b", 0.0939, 0.4414, 0.1867], ["O", "16b", 0.1215, 0.1741, 0.7176], ["O", "16b", 0.1191, 0.434, 0.5034]], "relaxed_in": "r²SCAN", "starting_structure": "a calculated one from the Materials Project"}, "ground_state": {"method": "r²SCAN", "program": "dft", "energy_above_hull_meV_per_atom": 0, "magnetic_order": "none"}, "notes_on_the_results": {"notes": ["Without the coupling, neither edge is a threefold level that lies clear of the other bands, so no split-off energy is given.", "Spins at the valence edge: the band's two branches lie within 1 meV of each other. Near Γ they have no splitting that is linear in k, or one with a coefficient under 0.05 eV Å. The fit gives about 0.028, which is too small to be resolved here.", "Spins at the conduction edge: the band's two branches lie within 1 meV of each other. The edge is a valley away from the k-points at which time reversal makes them meet, so it has no linear coefficient."]}, "run_times": {"this_property": ["r²SCAN+SOC single point with band energies (46 atoms, 16 k-points, with a search for the band edges over many further k-points): 3.9 min on 16 vCPUs (AMD EPYC)."]}}